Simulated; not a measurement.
{"formula": "MoPt6Au", "space_group": "P4/mmm", "property": "Mössbauer parameters", "of": {"nucleus": "197Au"}, "method": {"name": "r²SCAN", "program": "dft", "known_error": "Those of linear gold(I) were 11 to 38% too small, and those of square-planar gold(III) up to 1.9 mm/s off, most of all where the measured one is near zero. These runs use the DFT code's usual PAW data, as the ground state did."}, "notes": ["The hyperfine field rests on the calculated magnetic order, leaves out its orbital and dipolar parts, which can be as large, and isn't given as a value. It has hardly been tested at this nucleus, and may be several times off.", "Spin–orbit coupling is left out, which can move the gradients at and beside Pt and Au. In our tests it moved some heavy elements' by next to nothing, and Bi's in Bi₂Se₃ by over half.", "The gradients are those of the magnetic state, whose order, uneven filling of the orbitals or slight distortion can give a site a gradient or an asymmetry that the structure's symmetry forbids."], "caution": "The crystal's structure or ground state is in some doubt; see the notes after the results.", "structure": {"cell": {"a": 3.959, "c": 7.916}, "sites": [["Mo", "1a", 0, 0, 0], ["Pt", "1c", 0.5, 0.5, 0], ["Pt", "1d", 0.5, 0.5, 0.5], ["Pt", "4i", 0, 0.5, 0.2383], ["Au", "1b", 0, 0, 0.5]], "relaxed_in": "r²SCAN", "starting_structure": "a calculated one from the Alexandria database"}, "values": {"sites": {"Au": {"isomer_shift_mm_per_s": null, "quadrupole_splitting_mm_per_s": 0.77, "Vzz_1e21_V_per_m2": 7.29, "asymmetry": 0, "Vzz_axis": "along c", "contact_hyperfine_field_T": null}}}, "ground_state": {"method": "r²SCAN", "program": "dft", "energy_above_hull_meV_per_atom": 27, "magnetic_order": "antiferromagnetic", "kind_of_order_is_decided_in_this_method": false}, "notes_on_the_results": {"notes": ["The parameters are for atoms at rest. Velocities are for the γ ray of 77.3 keV. The splitting has the sign of eQVzz, for the ground level's tabulated quadrupole moment Q of +547 mb (Stone, IAEA, INDC(NDS)-0833, 2021).", "At Au the isomer shift comes out as +0.18 mm/s.", "At Au the calculation gives a contact hyperfine field of zero.", "By Löwdin's projections in the DFT code, Au's d orbitals hold 9.68 electrons, and dxy + dx²−y² − (dxz + dyz)/2 − dz² is 0.00, with z along the axis of Vzz. These counts move charge from anions to cations, so they compare only between sites with like neighbours, and to about 0.03 electron. A positive imbalance makes Vzz more positive, but uneven p orbitals, which aren't counted, often outweigh it.", "The isomer shift is against a source in Pt, from the density at the nucleus by a straight line that is fitted to the measured shifts of 12 sites. It misses those by nearly a fifth of their range, so the shift isn't given as a value.", "The remaining notes are on the crystal's structure and ground state.", "The magnetic order is undecided, since the lowest states are too close to rank with confidence. DFT often gives a metal weak moments that the real one lacks, so this one's may not be real."]}, "run_times": {"this_property": ["r²SCAN single point with electric field gradients (16 atoms, 768 k-points, spin-polarised): 70 s on 16 vCPUs (Intel Xeon).", "r²SCAN single point with electric field gradients on a coarser k-mesh as a check (16 atoms, 392 k-points, spin-polarised): 4.1 min on 4 vCPUs (Intel Xeon).", "r²SCAN single point (16 atoms, 392 k-points, spin-polarised): 53 s on 16 vCPUs (AMD EPYC).", "Together these used 49 vCPU-minutes."]}}